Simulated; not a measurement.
{"formula": "La2Zn17", "space_group": "R-3m", "property": "relaxed structure and formation energy", "method": {"name": "r²SCAN", "program": "dft", "known_error": "On alloys and other crystals with few anions or none in our tests, it missed measured formation enthalpies by 0.05 eV per atom and volumes by 1.5% on average. Its competing phases and elements may have used one too. Put on one zero, their energies agreed within 0.13 meV per atom in nine of ten, but about one magnetic run in fifty ended in another state."}, "notes": ["A learned potential took the relaxation's first steps, and DFT finished it. No distortion of lower symmetry was looked for, except any that an order of spins or orbitals brings, so the crystal may be unstable against one.", "The hull is built from a list of measured and predicted phases of these elements, in the same method. Most of those were relaxed by a learned potential and then loosely by DFT, which in a few left the potential's cell as it was.", "The states at the Fermi level are averaged over about 0.1 eV.", "A label such as Zn1 counts that element's sites, in the structure's order.", "The formation energy is relative to double hcp La and hcp Zn."], "caution": "Some of these results are doubtful; see the notes after them.", "values": {"formation_energy_eV_per_atom": -0.298, "energy_above_hull_meV_per_atom": 0, "cohesive_energy_eV_per_atom": 2.03, "band_gap_eV": 0.0, "states_at_fermi_level_per_eV_per_atom": 0.21, "unenhanced_sommerfeld_coefficient_mJ_per_K2_per_mol_of_atoms": 0.5, "density_g_per_cm3": 7.46, "volume_Å3_per_atom": 16.28, "magnetic_order": "none", "dimensions_of_bonding": 3, "is_polar": false, "nearest_neighbours_Å": {"Zn–Zn": 2.58, "La–Zn": 3.15}, "neighbours": {"La": "19 Zn at 3.15 to 3.44 Å", "Zn1": "13 Zn at 2.58 to 2.90 Å and 1 La at 3.15 Å", "Zn2": "10 Zn (4 at 2.58, 4 at 2.63 and 2 at 2.76 Å) and 2 La at 3.44 Å [icosahedron]", "Zn3": "10 Zn at 2.58 to 2.90 Å and 2 La at 3.23 Å [distorted icosahedron]", "Zn4": "9 Zn at 2.58 to 2.85 Å and 3 La (1 at 3.25, 1 at 3.37 and 1 at 3.44 Å) [distorted icosahedron]"}, "lowest_mixture_of_other_formulas": [{"formula": "La3Zn22", "space_group": "I4_1/amd", "share_of_atoms": 0.598, "formation_energy_eV_per_atom": -0.314, "structure_is_from": "the Materials Project"}, {"formula": "LaZn11", "space_group": "I4_1/amd", "share_of_atoms": 0.402, "formation_energy_eV_per_atom": -0.268, "structure_is_from": "the Materials Project"}], "energy_above_that_mixture_meV_per_atom": -2}, "measured": ["Measured at an unlisted temperature: a = 9.132 Å and c = 13.334 Å (Journal of the Less-Common Metals 127, 189, 1987; COD 1522900). The relaxed volume is 3.7% smaller. In the measured cell, the relaxed fractional coordinates put every atom within 0.03 Å of its measured place.", "The measured enthalpy of formation is −0.258 ± 0.036 eV per atom, at 298 K, by solution calorimetry in tin, taken here to be of the form with space group R-3m (quoted by Berche et al., The Open Thermodynamics Journal, 2009).", "The measured melting point is 1235 K, by differential thermal analysis (quoted by Berche et al., The Open Thermodynamics Journal, 2009).", "A measured enthalpy of formation is usually for about 298 K, and from the elements in their standard states. It includes zero-point motion and the heat that the compound and its elements take up from 0 K, which a calculated formation energy leaves out.", "Measured: formation enthalpy -473 kJ/mol (give or take 0.036, at 298 K, by solution calorimetry in tin).", "Measured: formation enthalpy -473.2 kJ/mol, or -0.2581 eV/atom (powder, 298 K, solution calorimetry in liquid tin).", "Measured: formation enthalpy -473.2 kJ/mol (powder, 298 K, solution calorimetry in liquid tin).", "Measured: volume 16.89 Å³/atom (diffraction)."], "structure": {"cell": {"a": 9.018, "c": 13.173}, "sites": [["La", "6c", 0, 0, 0.3369], ["Zn", "6c", 0, 0, 0.0978], ["Zn", "9d", 0.5, 0, 0.5], ["Zn", "18f", 0.2886, 0, 0], ["Zn", "18h", 0.1642, 0.8358, 0.4886]], "relaxed_in": "r²SCAN", "before_relaxation": {"source": "a measured one from the Crystallography Open Database", "space_group": "R-3m", "cell": {"a": 9.132, "c": 13.334}, "sites": [["La", "6c", 0, 0, 0.3364], ["Zn", "6c", 0, 0, 0.0983], ["Zn", "9d", 0.5, 0, 0.5], ["Zn", "18f", 0.2911, 0, 0], ["Zn", "18h", 0.1637, 0.8363, 0.4877]]}}, "notes_on_the_results": {"notes": ["Another structure of this formula, one built by analogy with a form of Pr₂Zn₁₇, in space group P6_3/mmc, lies 3 meV per atom above the crystal, which counts as a tie, and has nearly the same volume.", "The relaxed crystal is itself among the listed phases, one from the Materials Project, and the Materials Project or the COD lists a sample in its space group.", "No lower state came from starting with parallel spins.", "Its electrons could fill whole bands, but these overlap the next by at least 0.78 eV."]}, "run_times": {"relaxation_and_ground_state": ["r²SCAN single point, 2 runs (19 atoms): 7 s (5×5×5 k-mesh, light settings) and 11 s (32 k-points, spin-polarised) on 4 vCPUs (AMD EPYC).", "r²SCAN single point, 3 runs (19 atoms): from 9 s (5×5×5 k-mesh, spin-polarised, light settings) to 11 s (400 k-points) on 16 vCPUs (AMD EPYC), summing to 30 s.", "r²SCAN relaxation, 2 runs (19 atoms): 11 s (112 k-points, 4 steps) and 19 s (400 k-points, 5 steps) on 16 vCPUs (AMD EPYC).", "r²SCAN single point with band energies (19 atoms, 175 k-points, bands at 98 k-points): 19 s on 16 vCPUs (AMD EPYC).", "Together these used 22 vCPU-minutes."]}}